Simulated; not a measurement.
{"formula": "AgGaTe2", "space_group": "I-42d", "property": "the electronic and static permittivities, Born charges and optical vibrations at Γ", "method": {"name": "the dielectric response, starting from the crystal as relaxed in PBEsol", "program": "our DFT code", "as_run": ["Our DFT code calculated the response to a field and the vibrations at Γ by perturbation theory in PBEsol, for the relaxed crystal. The k-mesh may be coarse for the vibrations. It wasn't refined further, since a small error in their forces would change the static permittivity by under 4%."], "in_general": "Perturbation theory gives the electronic permittivity and, except in most magnets, the Born charges. Where it can't take the ground state's functional, another stands in. Harmonic vibrations give the ions' part. Against measurements, r²SCAN's electronic permittivity was typically 5% off (HSE06's 2%), at worst 31% high or 66% low, and the top frequency 3%. Across 120 crystals, r²SCAN's static permittivity was typically 4% off below 20, and 21% above. Our DFT code gives the electrons' response and force constants. A repeat uses VASP. Our own scripts take slopes where runs give only forces or Berry phases, impose symmetry and sum rules, find the modes, and apply Gonze and Lee's formulas.", "caveats": ["In our tests r²SCAN's ε∞ was 7% above measurement in GaAs, but 29% in Cu₂O, whose band edge has d states."]}, "caution": "Some of these results are doubtful; see the notes after them.", "structure": {"cell": {"a": 6.272, "c": 12.132}, "sites": [["Ag", "4a", 0, 0, 0], ["Ga", "4b", 0, 0, 0.5], ["Te", "8d", 0.2636, 0.25, 0.125]], "relaxed_in": "PBEsol", "starting_structure": "a measured one from the Crystallography Open Database"}, "values": {"electronic_permittivity": null, "static_permittivity": null, "refractive_index": null, "birefringence": null, "lowest_optical_vibration_at_Γ_in_cm⁻¹": null, "highest_vibration_at_Γ_without_the_longitudinal_shift_in_cm⁻¹": null, "highest_vibration_at_Γ_with_the_longitudinal_shift_in_cm⁻¹": null}, "notes_on_the_results": {"notes": ["Our DFT code calculated the response to a field and the vibrations at Γ by perturbation theory in PBEsol, for the relaxed crystal. The k-mesh may be coarse for the vibrations. It wasn't refined further, since a small error in their forces would change the static permittivity by under 4%.", "This tool's values are printed only as calculated, and are too unsure to count as results. In PBEsol the least direct gap is only 0.27 eV, which is under the limit that we set for relying on the response to a field. The response to a field didn't converge with the k-points. Our DFT code puts the error of ε∞ at 9.8.", "Electronic permittivity ε∞, with the ions held: 12.75 in the plane of a and b and 13.55 along c, with a mean of 13.02. Well below the gap and above the vibrations, the mean gives a refractive index of 3.608, and the birefringence is 0.111, with the higher index for a field along c. In PBEsol, whose gaps are usually too narrow, the least direct gap is only 0.27 eV, so the index and the figures that follow from it may be too large. In our tests r²SCAN's ε∞ was 7% above measurement in GaAs, but 29% in Cu₂O, whose band edge has d states.", "Born charges in e, as means over directions: Ag +1.07, Ga +2.60, Te −1.84 (principal values −2.64, −1.55 and −1.31).", "Static permittivity, with the ions free and the cell held: 14.7 in the plane of a and b and 16.0 along c, with a mean of 15.1. Of the 2.11 that the ions add to the mean, 0.62 comes from the vibration at 200 cm⁻¹ (kinetic energy 74% Ga and 25% Te), 0.54 from that at 194 cm⁻¹ (57% Ga and 43% Te) and 0.38 from that at 193 cm⁻¹ (60% Ga and 40% Te). The lowest vibration that adds 0.1 or more is at 119 cm⁻¹ (65% Ag, 23% Te and 12% Ga), and adds 0.11. The polar vibrations' mean frequency, weighted by what each adds and taken over inverse squares, is 174 cm⁻¹. That leaves out those under 119 cm⁻¹, which together add only 0.05.", "Optical vibrations at Γ, without the longitudinal shift, in cm⁻¹: 31* (×2), 53*, 59, 64* (×2), 119* (×2), 127, 128, 132, 137, 140*, 144* (×2), 193* (×2), 194*, 200, 200* (×2). Those marked * are infrared-active. The lowest one's kinetic energy is 51% Ag and 44% Te, and the highest one's 74% Ga and 25% Te. With the field that a long polar wave brings, the highest frequency in any direction is 210 cm⁻¹."], "on_the_method": {"caveats": ["This tool's values are printed only as calculated, and are too unsure to count as results.", "In PBEsol, whose gaps are usually too narrow, the least direct gap is only 0.27 eV, so the index and the figures that follow from it may be too large."]}}, "run_times": {"this_calculation": ["Our DFT code, PBEsol DFPT Γ-point phonons, permittivity and Born charges with their ground state (8 atoms, 144 k-points, 1,152-point k-mesh for the field's response in a reduced basis): 93 s on 16 vCPUs (AMD EPYC).", "Our DFT code, PBEsol DFPT permittivity and Born charges with their ground state (8 atoms, 800 k-points, 1,920-point k-mesh for the field's response in a reduced basis): 9.4 min on 32 vCPUs (Intel Xeon).", "Together these used 5.4 vCPU-hours."]}}